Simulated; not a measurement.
{"fragment": "Rh(acac)(CO)2", "formula": "RhC7H7O4", "covered_by": "NH*, 6 in the cell, or 3.8 a nm²", "abbreviations": {"acac": "acetylacetonate, C5H7O2"}, "face": "Rh(111)", "about": "Part of a network of reactions for the thermal atomic layer deposition of Rh on itself. The slab was cut from the crystal at rev-vdW-DF2's lattice (a = 3.811 Å), and is 6.6 Å thick, with its lowest 50% of atoms held. In rev-vdW-DF2's tests of this slab with Cl, CO and an adatom, a finer k-mesh than the energies' moved an energy of adsorption by up to 0.01 eV (0.6%), a wider cell (where the site was the same) by 0.04 eV (2.1%), and more held layers by 0.06 eV (3.0%), where the percentages are of those energies' mean size. The clean slab has no moment in rev-vdW-DF2, but r²SCAN+rVV10 has a magnetic state that is 3 meV an atom lower, which isn't used.", "method": "Plane-wave PAW DFT in our DFT code. rev-vdW-DF2 made the structures and vibrations, from starts that learned potentials proposed, and r²SCAN+rVV10, optB88-vdW and RPBE are single points on those structures. optB88-vdW is close kin to rev-vdW-DF2, so their agreement shows little. RPBE has no dispersion, so it binds large fragments too weakly, to the slab and to each other. A star marks what is adsorbed. Energies are electronic, with no zero-point energy unless they say so. PET-MAD ran with D3 dispersion. The slab is Rh100, with its lowest 50 atoms held, in a cell of 1.57 nm² by 25 Å, with a dipole correction. Its k-mesh is 2×2 shifted for structures and 3×3 for energies, which are extrapolated from a Gaussian smearing of 0.2 eV. Each energy had a search for lower electronic states. rev-vdW-DF2's also tested for a magnet, and the other methods have spin only where it found one. In a bond or a structure the slab's atoms are marked (s) and the layer's (l), and z is from the slab's highest atom under the layer alone. Atoms count as bonded within 1.22 times the sum of their covalent radii plus 0.1 Å, and hollows of different stacking aren't told apart. Wavenumbers are with the slab held still, so by the reduced mass the stretch of a bond to one of its atoms is too low, by up to about half where that atom is much the lighter. The layer is held still too, so the stretch of a heavy atom's bond to one of its light atoms can be several times too low. The layer's copies are spectators, and whatever the equation names is added to them. Every structure has that same count, which stay whole on the slab but are arranged anew, and its energy is taken against the layer alone, as its own search arranged it, which needn't be the lowest way. What is added can squeeze the spectators into the rest of a small cell, which can cost more than on a wide face at this coverage. Only a metal atom that is added, bare or in a complex, may bond to spectators, and not if one of its ligands is their like. Any other bond to one counts as another species, and so as another step. Whether such a layer would form, or last at a process's temperature, isn't tested here.", "the_layer_alone_in_rev-vdW-DF2": {"copies_by_their_bonds": {"N to 3 Rh": 6}}, "known_errors": ["Against 9 binding energies of H, O and small molecules on Ru, Rh and Ir, derived from measurements, the mean absolute error was 0.33 eV (29% of the mean size) in rev-vdW-DF2, 0.49 (43%) in r²SCAN+rVV10, 0.33 (29%) in optB88-vdW and 0.29 (25%) in RPBE. In rev-vdW-DF2, all of them were too strong. RPBE's error is mostly that of NH₃ and two alkanes, which it binds too weakly or not at all. In rev-vdW-DF2, 7 differences between them of over 0.2 eV (0.61 on average) were 25% off, and 100% had the right sign. So rev-vdW-DF2 missed our pass mark (0.2 eV and 25%, with differences under 50% off and 85% right in sign). Trends between faces are barely tested. No measured case had a halogen, a precursor or a large ligand, or was on Mo or a compound.", "In all 26 whole reactions that were checked against tabulated enthalpies (of metal halides, carbonyls and RuO₄), all four methods put the way from the gaseous precursor to the film too far uphill, by a mean 1.6 to 1.9 eV a molecule (47% to 57% of the mean size). Their spread doesn't show this error, and how it's shared among the steps is unknown.", "That check is of clean faces. Among spectators only two values were checked, water's binding among O on Ru and CO's barrier to burning among O on Rh (with 0.44 of a layer, against the measured 0.5), and the mean absolute error was 0.18 eV (20% of the mean size) in rev-vdW-DF2, 0.33 (37%) in r²SCAN+rVV10, 0.18 (21%) in optB88-vdW and 0.27 (30%) in RPBE. These are too few for a pass.", "A lower arrangement may exist. A fragment that is no step's reactant has seldom had such a start.", "Of 161 random states and tops on covered faces, a search twice as long from another seed found one lower by over 0.1 eV for 29 (18%), by 1.12 eV at most, and only a higher one for 25. It found one for 1 of the 2 that had none.", "In 14 random cases with no spin in the narrower cells, VASP's r²SCAN+rVV10 gave the saddles' heights over their two ends within 0.008 eV of this program's on average (1.0% of their mean size), and 0.04 eV at worst."], "search": "The learned potential PET-MAD relaxed 56 starts, and then 32 changes to the lowest. The starts brought the free molecule down onto the layer or into a hole in it, or took its poses from the clean face, so a lower form may lie behind a barrier. Another learned potential relaxed the lowest again. DFT relaxed 5 of the proposed structures.", "reaction": "Rh(acac)(CO)2(g) → Rh(acac)(CO)2*", "its_energy_eV": {"covered": {"rev-vdW-DF2": -2.84, "r²SCAN+rVV10": -3.46, "optB88-vdW": -2.91, "RPBE": -0.24, "range": "3.22 eV, 136% of their mean size (0.62 eV without RPBE)", "signs": "agree"}, "clean": {"rev-vdW-DF2": -3.27, "r²SCAN+rVV10": -3.95, "optB88-vdW": -3.27, "RPBE": -0.67}}, "rise_from_the_clean_face_eV": {"rev-vdW-DF2": 0.44, "r²SCAN+rVV10": 0.48, "optB88-vdW": 0.36, "RPBE": 0.43, "range": "0.12 eV, 28% of their mean size (0.12 eV without RPBE)", "signs": "agree"}, "entrance": "PET-MAD pressed the molecule through the layer onto the slab and lifted it off in several ways, and DFT relaxed only the highest point of the lowest one or two, with the height of its centre held and springs that keep its bonds from stretching far, which can raise it. A point whose layer then moved by over 0.8 Å is passed over, so the easiest way in may be lower. It lay 3.2 Å from the slab, and at -0.80 eV against the free molecule in rev-vdW-DF2. So no clear barrier over the gas was seen, but the potential may hide one further in.", "in_rev-vdW-DF2": {"bonded": "Rh to 3 Rh; C to 1 Rh (×3)", "bonded_on_the_clean_face": "Rh to 3 Rh; C to 1 Rh (×4); O to 1 Rh", "bonds_to_the_slab_Å": {"Rh1–Rh(s)": [2.56, 2.73, 2.8], "C8–Rh(s)": [2.29], "C16–Rh(s)": [1.95], "C18–Rh(s)": [1.94]}, "own_bonds_Å": {"C2–C6": 1.51, "Rh1–O7": 2.16, "C6–O7": 1.27, "C6–C8": 1.45, "C8–C10": 1.46, "C10–C11": 1.51, "Rh1–O15": 2.13, "C10–O15": 1.27, "Rh1–C16": 2.01, "C16–O17": 1.19, "Rh1–C18": 2.03, "C18–O19": 1.19}, "bader_charge_e": -0.46, "bader_charges_e": {"Rh1": 0.61, "C2": 0.01, "C6": 0.8, "O7": -1.1, "C8": -0.12, "C10": 0.8, "C11": 0.01, "O15": -1.09, "C16": 0.82, "O17": -1.1, "C18": 0.82, "O19": -1.1}, "work_function_eV": {"the_layer_alone": 4.21, "with_it": 4.26}, "wavenumbers_cm-1": "47 57 62 84 85 105 118 130 145 151 158 170 208 216 218 231 239 263 385 388 399 421 426 452 474 490 514 556 592 651 804 891 907 969 982 992 1000 1151 1196 1328 1336 1354 1393 1402 1416 1422 1448 1485 1765 1782 2916 2929 2996 2999 3029 3034 3039", "to_the_nearest_spectators_Å": ["O7–H(l) 2.40", "H13–N(l) 3.05", "H14–H(l) 3.13"], "structure_Å": "Rh1 0.00 0.00 2.13; C2 -4.15 -1.11 3.21; H3 -4.19 -1.05 4.32; H4 -5.09 -0.71 2.80; H5 -4.06 -2.17 2.94; C6 -2.96 -0.32 2.74; O7 -1.82 -0.87 2.89; C8 -3.17 1.04 2.31; H9 -4.19 1.40 2.48; C10 -2.15 2.03 2.66; C11 -2.63 3.37 3.18; H12 -2.79 3.27 4.27; H13 -3.58 3.67 2.70; H14 -1.87 4.14 3.01; O15 -0.91 1.80 2.79; C16 0.80 -1.84 2.01; O17 1.16 -2.54 2.90; C18 1.82 0.89 2.06; O19 2.45 1.26 3.00; Rh(s) 0.56 -1.72 0.08; Rh(s) -0.86 0.65 -0.19; Rh(s) 1.83 0.73 0.13; Rh(s) -3.49 0.66 0.08; H(l) -2.07 -3.13 2.15; N(l) -6.21 3.74 1.17; H(l) 0.38 6.17 2.24"}, "run_times": ["a search for a fragment's layers with the learned potential PET-MAD (162 atoms): 2,649 s on 16 vCPUs (AMD EPYC).", "anneals by molecular dynamics, and relaxations with a learned potential, and not DFT (112 atoms): 134 s on one shared H100.", "relaxations with a learned potential, and not DFT, 2 runs (112 to 131 atoms): 1 to 2 s each on one shared H100.", "rev-vdW-DF2 relaxation of a slab in our DFT code, 9 runs (112 to 131 atoms): 78 to 2,604 s each on 16 vCPUs (AMD EPYC, Intel Xeon).", "rev-vdW-DF2 single point on a slab in our DFT code, with a search for lower electronic states, 5 runs (112 to 131 atoms): 61 to 1,188 s each on 16 vCPUs (AMD EPYC).", "a search for a fragment's poses with the learned potential PET-MAD (119 atoms): 940 s on 16 vCPUs (AMD EPYC).", "a search for a fragment's poses among spectators with the learned potential PET-MAD, 2 runs (131 atoms): 1,022 to 1,281 s each on 16 vCPUs (AMD EPYC).", "r²SCAN+rVV10 single point on a slab in our DFT code, with a search for lower electronic states, 3 runs (112 to 131 atoms): 282 to 610 s each on 16 vCPUs (AMD EPYC).", "optB88-vdW single point on a slab in our DFT code, with a search for lower electronic states, 3 runs (112 to 131 atoms): 129 to 191 s each on 16 vCPUs (AMD EPYC).", "RPBE single point on a slab in our DFT code, with a search for lower electronic states, 3 runs (112 to 131 atoms): 79 to 121 s each on 16 vCPUs (AMD EPYC).", "rev-vdW-DF2 force constants of an adsorbate by finite differences in our DFT code, 4 runs (131 atoms): 1,185 to 1,422 s each on 16 vCPUs (AMD EPYC).", "rev-vdW-DF2 relaxation with a molecule's height held in our DFT code, with the learned potential PET-MAD choosing the steps (131 atoms): 347 s on 16 vCPUs (AMD EPYC)."]}